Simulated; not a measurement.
{"series": "Loss of iBu from Bi(iBu)Z2 as a radical, in the gas", "what_changes": "the ligand Z, which stays", "about": "These values are gathered from the members' own records, and the series may have further members that aren't given here. A pair of members is compared in the methods that have both. The methods disagree on it if two put it in opposite orders, each by more than any stated margin, and it's otherwise too close to tell if one is within that margin. Signs are counted likewise. A percentage is null where the mean size is within the margin. Agreement between methods doesn't show that they're right.", "quantities": [{"quantity": "the reaction's enthalpy at 298 K, in kJ/mol", "methods_and_checks": ["Single points, in Gaussian bases, on PBE0-D3(BJ) structures, with shared vibrational and spin–orbit terms. CCSD(T) is in a triple-zeta basis, with MP2's correction to quadruple zeta. A member may never have been made. The check that follows covers only the members that are marked as within it. On 36 measured main-group bond enthalpies (nearly all to H, halogens or alkyls, and none of them to Ga or In), ωB97M-V is off by a mean of 10 kJ/mol (3.1%), and passes the marks that were set beforehand."], "members": [{"member": "BiH2(iBu) (Z = H)", "ωB97M-V": 192.3, "PBE0-D3(BJ)": 190.4, "r²SCAN-D4": 173.7, "ωB97M(2)": 200.5, "CCSD(T)": 198.6}, {"member": "BiMe2(iBu) (Z = Me)", "ωB97M-V": 203.5, "PBE0-D3(BJ)": 199.4, "r²SCAN-D4": 183.6, "ωB97M(2)": 211.9, "CCSD(T)": 210.0}, {"member": "Bi(iBu)3 (Z = iBu, isobutyl)", "ωB97M-V": 203.8, "PBE0-D3(BJ)": 199.1, "r²SCAN-D4": 183.0, "ωB97M(2)": 212.3, "CCSD(T)": 209.8}, {"member": "Bi(iBu)Cl2 (Z = Cl)", "ωB97M-V": 203.1, "PBE0-D3(BJ)": 200.4, "r²SCAN-D4": 185.0, "ωB97M(2)": 213.0, "CCSD(T)": 211.7}], "agreement": {"margin": 4.0, "all methods": {"on_each_member's_sign": {"agree": 4, "disagree": 0}, "on_each_pair's_order": {"agree": 3, "disagree": 0, "too_close_to_tell": 3}}, "PBE0-D3(BJ) against ωB97M-V": {"on_each_member's_sign": {"agree": 4, "disagree": 0}, "on_each_pair's_order": {"agree": 3, "disagree": 0, "too_close_to_tell": 3}, "mean_difference": -3.35, "mean_absolute_difference_as_percent_of_the_mean_size": 1.7, "mean_absolute_difference_in_changes_between_members_as_percent_of_their_mean_size": 28.1}, "r²SCAN-D4 against ωB97M-V": {"on_each_member's_sign": {"agree": 4, "disagree": 0}, "on_each_pair's_order": {"agree": 3, "disagree": 0, "too_close_to_tell": 3}, "mean_difference": -19.4, "mean_absolute_difference_as_percent_of_the_mean_size": 9.6, "mean_absolute_difference_in_changes_between_members_as_percent_of_their_mean_size": 26.9}, "ωB97M(2) against ωB97M-V": {"on_each_member's_sign": {"agree": 4, "disagree": 0}, "on_each_pair's_order": {"agree": 3, "disagree": 0, "too_close_to_tell": 3}, "mean_difference": 8.75, "mean_absolute_difference_as_percent_of_the_mean_size": 4.4, "mean_absolute_difference_in_changes_between_members_as_percent_of_their_mean_size": 14.9}, "CCSD(T) against ωB97M-V": {"on_each_member's_sign": {"agree": 4, "disagree": 0}, "on_each_pair's_order": {"agree": 3, "disagree": 0, "too_close_to_tell": 3}, "mean_difference": 6.85, "mean_absolute_difference_as_percent_of_the_mean_size": 3.4, "mean_absolute_difference_in_changes_between_members_as_percent_of_their_mean_size": 22.9}}}, {"quantity": "the length of the bond that breaks, in Å", "methods_and_checks": ["Relaxed in PBE0-D3(BJ), in the DFT code. On 33 measured gas-phase bond lengths, PBE0-D3(BJ) is off by a mean of 0.009 Å (0.5%), and passes the marks that were set beforehand."], "members": [{"member": "BiH2(iBu) (Z = H)", "PBE0-D3(BJ)": 2.279}, {"member": "BiMe2(iBu) (Z = Me)", "PBE0-D3(BJ)": 2.273}, {"member": "Bi(iBu)3 (Z = iBu, isobutyl)", "PBE0-D3(BJ)": 2.274}, {"member": "Bi(iBu)Cl2 (Z = Cl)", "PBE0-D3(BJ)": 2.245}]}]}